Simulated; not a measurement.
{"property": "migration barrier of a dopant or an impurity", "host": "GaN", "host_structure": "wurtzite", "guest": "Hf", "defect": "interstitial Hf", "charge": 4, "unpaired_electrons": 0, "choice_of_charge": "A rough first look in r²SCAN tried the charges +4, +3 and +2. This one was taken as the lowest of those over part of the gap. It needn't be the stable one at a given Fermi level.", "definition": "The highest point of the lowest path that was found on which the guest can travel without end in at least one direction, counted from the defect's lowest form (a form is a relaxed local minimum), at a fixed charge and spin. As for diffusion in equilibrium, the path needn't pass through that form, though a guest that starts there has to get out of it first. The guest may take a host atom's site while that atom stays beside it (within 3.3 Å for the lowest form, unless the path has a lower one, and about 4.7 Å on the way, or 0.3 Å more in the larger cell). It leaves out the energy to form the defect, and any trapping at others.", "method": "Plane-wave PAW DFT in our DFT code, on the host's r²SCAN lattice, with the supercell fixed and all atoms free. Forms were relaxed from many starts and joined by climbing-image elastic bands, in r²SCAN at 420 eV, in 96 sites with one mean-value k-point. The search then went on from its low forms and hops in 300 sites with one mean-value k-point. In all it took 164 relaxations and 119 bands in r²SCAN. r²SCAN's barrier is from single points on the deciding structures, at 520 eV with 2×2×2 k-points. HSE06's adds to each of those the change from r²SCAN to HSE06 in the 96-site cell, where both relaxed the forms and the bands. HSE06 had no search of its own. The barrier has no spin polarisation. Single points at 420 eV, with the searches' k-points, then tested the lowest form and the highest saddle against r²SCAN's triplet and, if that lay under 2.5 eV above, against a start with opposite spins. Warnings about magnetism can come from those. A charged cell has a uniform background, and no correction, which would nearly cancel in a barrier. There is no zero-point, thermal, spin–orbit or added dispersion term.", "known_errors": "Against measured barriers of interstitials, r²SCAN missed 13 in covalent semiconductors, mostly silicon, by 0.11 eV on average (at worst 0.75 too low); 5 of H, Li and He in TiO₂, SnO₂ and In₂O₃ by 0.42 eV on average (at worst 1.15 too low); and 10 loosely measured ones, most in nitrides, by 0.43 eV on average (at worst 1.15 too low). HSE06 did about as well. None was of a halogen or in HfO₂, ZrO₂ or Al₂O₃, and a measured barrier can include trapping or be along a harder direction. The search can miss a lower form or path. A second one, with other random starts and twice the effort, moved 3 of 97 barriers by over 0.1 eV. VASP, on the same structures, came within 0.02 eV of 18 r²SCAN barriers of closed-shell defects in hosts with a gap, on average, and 0.11 at worst.", "doubts": ["Some of these results are doubtful; see the notes after them."], "migration_barrier_eV": {"r2SCAN": 1.62, "HSE06": 1.7}, "r2SCAN_barrier_is_for_travel": "within the (0 0 1) plane", "directions": {"about": "These are r²SCAN's as relaxed, and those by extent count from form A. Directions and planes are in the conventional cell, and stand for their equivalents, which together may span more dimensions than one path does. All but the lowest had a lighter search, and so are upper bounds.", "r2SCAN_barriers_by_extent_of_travel_eV": {"within the (0 0 1) plane": 1.62, "in all three dimensions": 2.24}}, "path": {"about": "Structures and energies here are r²SCAN's as relaxed, before the final single points, and energies count from form A. A letter stands for all of a form's copies by symmetry, and a hop may be taken either way. Up to five of the lowest forms are listed, with those on the path. Other atoms than those named may lie well off their sites.", "forms": {"A": {"r2SCAN_energy_eV": 0.0, "is": "Hf between the sites. Nearest to the guest are 5 N at 1.94 to 2.28 Å."}, "B": {"r2SCAN_energy_eV": 0.14, "is": "Hf between the sites. Nearest to the guest are 4 N at 2.00 to 2.25 Å."}, "C": {"r2SCAN_energy_eV": 0.34, "is": "Hf on a site of Ga, with a displaced Ga atom 3.1 Å from it. Nearest to the guest are 4 N at 2.02 to 2.06 Å."}, "D": {"r2SCAN_energy_eV": 0.5, "is": "Hf on a site of Ga, with a displaced Ga atom 2.8 Å from it. Nearest to the guest are 4 N at 2.00 to 2.06 Å."}, "E": {"r2SCAN_energy_eV": 0.57, "is": "Hf 0.4 Å from a site of Ga, with a displaced Ga atom 2.7 Å from it. Nearest to the guest are 4 N at 1.98 to 2.19 Å."}, "F": {"r2SCAN_energy_eV": 0.58, "is": "Hf on a site of Ga, with a displaced Ga atom 2.7 Å from it. Nearest to the guest are 4 N at 2.00 to 2.08 Å."}}, "hops": [{"hop": 1, "between": ["A", "B"], "largest_moves": "Ga by 0.7 Å", "r2SCAN_energies_along_it_eV": [0.0, 0.05, 0.12, 0.14, 0.14]}, {"hop": 2, "between": ["A", "D"], "largest_moves": "Ga by 1.9 Å and Hf by 1.7 Å", "r2SCAN_energies_along_it_eV": [0.0, 0.73, 1.32, 1.62, 0.76, 0.65, 0.5], "is_the_highest": true}, {"hop": 3, "between": ["D", "F"], "largest_moves": "Ga by 0.8 Å", "r2SCAN_energies_along_it_eV": [0.5, 0.57, 0.64, 0.6, 0.58]}], "a_sequence_of_hops_that_repeats": [1, 1, 2, 3, 3, 2], "at_the_highest_saddle": "Nearest to the guest are 3 N at 1.98 to 2.10 Å."}, "r2SCAN_as_relaxed_by_sites_in_the_supercell_eV": {"96": 1.65, "300": 1.62, "96, for the larger cell's form and saddle": 1.65}, "structures": {"about": "The cells are the host's r²SCAN ones. The atoms are those within 4.5 Å of the guest, in Å from it, as r²SCAN relaxed them. The saddle needn't lie beside the lowest form.", "space_group": "P6_3mc (186)", "conventional_cell_ang": [[3.183, 0.0, 0.0], [-1.591, 2.757, 0.0], [0.0, 0.0, 5.183]], "supercell_ang": [[0.0, 0.0, 15.55], [15.915, 0.0, 0.0], [-7.957, 13.783, 0.0]], "lowest_form": ["Hf 0.00 0.00 0.00", "N 1.33 -0.77 1.20", "N -0.22 1.91 0.92", "N -1.76 -0.76 0.92", "N -0.28 -1.61 -1.59", "N 1.25 1.05 -1.59", "Ga -0.35 2.25 -1.18", "Ga -2.12 -0.82 -1.18", "Ga 1.50 -0.87 -1.98", "Ga -0.27 -1.89 1.86", "Ga 1.51 1.18 1.86", "N -1.85 1.07 -1.60", "Ga -1.95 1.13 1.72", "Ga -0.26 -3.54 -0.95", "Ga 2.94 1.99 -0.95", "N -0.25 -3.56 1.00", "N 2.96 2.00 1.00", "Ga 2.98 -1.72 1.67", "N 3.07 -1.77 -1.73", "Ga -0.37 -1.74 -3.68", "Ga 1.32 1.19 -3.68", "N 1.35 1.08 3.71", "N -0.26 -1.71 3.71", "N -3.46 2.00 0.98", "Ga -3.49 2.02 -0.97", "N -1.84 1.06 3.61", "Ga -3.47 -1.71 1.63", "Ga -0.25 3.86 1.63", "Ga -1.89 1.09 -3.61", "N 1.35 -0.78 -4.03", "N -0.27 3.99 -1.68", "N -3.59 -1.76 -1.68"], "highest_saddle": ["Hf 0.00 0.00 0.00", "N 0.81 -0.41 1.76", "N -0.95 -1.39 -1.07", "N 0.82 1.60 -1.09", "Ga -2.62 -0.45 -0.46", "N -2.28 -0.39 1.48", "Ga -0.92 2.59 -0.44", "N -0.74 2.29 1.48", "Ga 2.22 0.47 -1.70", "N 2.35 -1.25 -1.02", "Ga -0.82 -1.42 2.35", "Ga 0.85 1.50 2.34", "N -2.34 1.42 -1.05", "Ga -0.84 -3.21 -0.38", "Ga -0.83 -1.32 -3.02", "Ga -2.39 1.44 2.20", "Ga 2.41 2.60 -0.26", "Ga 2.43 -1.35 2.27", "N -0.79 -3.17 1.57", "N 0.82 -0.34 -3.56", "Ga 0.68 1.60 -3.27", "N 2.40 2.39 1.62", "Ga 2.34 -3.15 -0.38", "Ga 4.09 -0.50 -0.26", "Ga -2.44 1.45 -3.03", "N 3.84 1.40 -1.07", "N 2.38 -3.14 1.56", "Ga 2.41 -1.47 -3.16", "N 0.77 -4.06 -1.04", "N 3.99 -0.40 1.63", "N -2.40 -0.38 -3.63", "N -4.10 -1.35 -1.09"]}, "notes_on_the_results": {"doubts": ["In r²SCAN a form with the displaced host atom further from the guest, or the host further rearranged, lies up to 0.2 eV below the lowest compact form. It isn't the zero here, so the barrier may be too low by that much, or the defect may break up before it travels."]}, "warnings_in_any_run_including_those_set_aside": {"cutoff_below_recommended": "The cutoff of 420 eV is below the recommended 500 eV.", "lost_moment": "An atom or the cell lost its initial magnetic moment.", "changed_spin": "The magnetic moment of an atom or the cell changed by 0.1 Bohr magnetons between two SCF runs.", "changed_orbitals": "An atom's p, d or f electrons moved to other orbitals or atoms between two SCF runs.", "neb_end_point": "The last end point is at least 0.361 eV higher than another geometry on the same side of the energy maximum, so the barrier from this end point is underestimated.", "neb_electronic_states": "The barrier may be based on energies from two different electronic states.", "barrier_in_doubt": "The path is highest at an end point, so it has no barrier, to the accuracy of force_tolerance."}, "run_times": ["a first look at one charge, with several r²SCAN relaxations side by side, in our DFT code (97 atoms): 375 s on 16 vCPUs (AMD EPYC).", "a stretch of the search, which is many r²SCAN relaxations and elastic bands, in our DFT code, 5 runs (97 to 301 atoms): 699 to 6,995 s each on 16 vCPUs (AMD EPYC).", "r²SCAN single point, in our DFT code, 2 runs (97 atoms): 24 s each on 16 vCPUs (AMD EPYC).", "r²SCAN single point, at the higher cutoff and on the finer mesh, in our DFT code, 5 runs (301 atoms): 431 to 511 s each on 16 vCPUs (AMD EPYC).", "relaxations in r²SCAN and then in HSE06, in our DFT code, 2 runs (97 atoms): 103 to 121 s each on 16 vCPUs (AMD EPYC).", "elastic bands in r²SCAN and then in HSE06, with their ends' relaxations, in our DFT code, 3 runs (97 atoms): 505 to 584 s each on 16 vCPUs (AMD EPYC).", "HSE06 single point, in our DFT code (97 atoms): 85 s on 16 vCPUs (AMD EPYC).", "r²SCAN single points that test a closed shell against spin-polarised states, in our DFT code, 3 runs (97 to 301 atoms): 53 to 608 s each on 16 vCPUs (AMD EPYC)."]}